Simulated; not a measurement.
{"material": "KTa₀.₅Nb₀.₅O₃/K₀.₅Na₀.₅NbO₃ on SrTiO₃(001)", "family": "junctions of perovskite oxides", "design": {"substrate": "SrTiO3", "face": "001", "first": "KTa0.5Nb0.5O3", "second": "K0.5Na0.5NbO3"}, "junction": "KTa₀.₅Nb₀.₅O₃/K₀.₅Na₀.₅NbO₃ on SrTiO₃(001)", "structure": "perovskite", "substrate": "SrTiO₃", "face": "(001)", "method": {"program": "dft", "version": "0.2.0 for most permittivities and relaxations of superlattices", "settings": "PAW at 520 eV. Each layer is relaxed in r²SCAN as a strained bulk crystal. Its band edges are those of a dielectric-dependent hybrid, which is PBE0 with its share of exact exchange set once to the inverse of the layer's electronic permittivity in r²SCAN. r²SCAN adds the shifts from a finer k-mesh and from spin–orbit coupling. The potentials at the atoms of an r²SCAN superlattice line up the two layers, whose middles are held while the interfaces relax, and the barriers are the mean of its two interfaces'."}, "check_against_measurements": {"summary": "The barrier for holes was compared with five measured junctions (Schafranek et al., 2011; Treske et al., 2015; Baniecki et al., 2017; Kim et al., 2019; Hoffmann et al., 2026), which are too few for a verdict. Two of the five are photoemission values that their authors think 0.3 and 0.4 eV too small, and two more junctions were left out since laboratories disagree. Its mean error was 0.58 eV in a value, more than the measured values' mean size of 0.34 eV, and 0.43 eV in a change between two junctions, which beats predicting no change (0.73 eV) only through one of the five. Two barriers calculated as 1.1 eV were measured as 0.16 and 0.30 eV, and one calculated as −0.54 eV as 0.15 eV. HSE06, which hadn't been chosen beforehand, did better on the same five, with 0.37 eV in a value and 0.16 eV in a change. The barrier for electrons did worse than predicting no change, with a mean error of 1.2 eV on six junctions, whose values were derived from valence offsets and gaps, or from tunnelling fits that their authors call underestimates (Kim et al., 2017 and 2019; Cho et al., 2021). Alloys and the gaps are unchecked.", "properties": {"barrier for holes": {"bar": "missed, with too few cases, an error in a change of 0.43 eV, against a bar of 0.35 and 0.73 for predicting no change, and an error in a value of 0.58 eV, against a bar of 0.17", "least_change_taken_as_resolved": "0.75 eV"}}, "failed": {"barrier for electrons": "an error in a change of 0.83 eV, against a bar of 0.13 and 0.27 for predicting no change"}}, "warnings": "An alloy is one small ordered cell, the interfaces are undoped, and the atoms don't vibrate. Whether a layer could be grown, or would relax its strain, separate or take another structure, is untested. Each bulk layer keeps a centre of inversion, so a ferroelectric is calculated unpolarised. The superlattice's free planes can polarise. In five junctions with a titanate, barring their moves in the plane changed the r²SCAN line-up by up to 0.05 eV. Relaxed in the DFT code's r²SCAN, eleven alloys' lattice constants lay from 0.1% below to 0.8% above the interpolated ones, so an alloy's strains can be out by that much. Two B cations in equal amounts are in rock-salt order, whose gap may be far from a random alloy's. The layers share an AO plane at one interface and a BO₂ plane at the other, and the barriers are the mean of the two. Those planes leave no charge even where the cations' valences differ, so any electron gas is left out.", "definitions": "The barrier for electrons is the second layer's conduction edge less the first's, and that for holes is the first's valence edge less the second's. Of the four methods, the last is the result, and the only one that the check against measurements speaks of. The substrate only sets the lattice in the plane. Strain is positive under tension, against a lattice that in an alloy is interpolated linearly between calculated ones.", "barriers_from_the_first_layer_into_the_second_eV": {"r²SCAN": {"electrons": -0.153, "holes": -0.047}, "HSE06": {"electrons": -0.181, "holes": -0.053}, "dielectric-dependent hybrid": {"electrons": -0.205, "holes": -0.12}, "that hybrid with spin–orbit coupling": {"electrons": -0.15, "holes": -0.117}}, "calculated_alignment": "straddling (type I)", "layers": [{"material": "KTa₀.₅Nb₀.₅O₃", "is_an_ordered_model_of_an_alloy": true, "strains_along_the_cell_vectors_in_the_plane_percent": [-2.18, -2.18], "principal_strains_in_the_plane_percent": [-2.18, -2.18], "strain_along_the_growth_percent": 0.86, "mean_bonds_A": {"Ta–O": 1.972, "Nb–O": 1.974}, "mean_B_O_B_angles_degrees": {"in the plane": 179.9, "across the plane": 180.0}, "electronic_permittivity_r2scan": 5.23, "share_of_exact_exchange": 0.191, "orbitals_of_the_edges_r2scan": {"valence": {"O 2p": 0.999}, "conduction": {"Ta 5d": 0.428, "Nb 4d": 0.568}}, "gap_eV": {"r²SCAN": 2.3, "HSE06": 3.226, "dielectric-dependent hybrid": 3.461, "that hybrid with spin–orbit coupling": 3.378}, "structure_before_relaxing_A": {"symbols": ["O", "O", "O", "O", "O", "O", "O", "O", "O", "O", "O", "O", "Ta", "Nb", "Nb", "Ta", "K", "K", "K", "K"], "cell": [[5.524, 0.0, 0.0], [0.0, 5.524, 0.0], [0.0, 0.0, 8.092222]], "positions": [[1.2429, 1.5191, -0.202307], [4.0049, 1.2429, 0.202307], [1.5191, 4.2811, -0.202307], [4.2811, 4.0049, 0.202307], [0.276198, 0.0, 2.023055], [2.485802, 2.762, 2.023055], [1.2429, 1.5191, 4.248418], [4.0049, 1.2429, 3.843804], [1.5191, 4.2811, 4.248418], [4.2811, 4.0049, 3.843804], [-0.276198, 0.0, 6.069166], [3.038198, 2.762, 6.069166], [0.0, 0.0, 0.0], [2.762, 2.762, 0.0], [0.0, 0.0, 4.046111], [2.762, 2.762, 4.046111], [2.762, 0.0, 2.023055], [0.0, 2.762, 2.023055], [2.762, 0.0, 6.069166], [0.0, 2.762, 6.069166]]}, "structure_after_relaxing_A": {"symbols": ["O", "O", "O", "O", "O", "O", "O", "O", "O", "O", "O", "O", "Ta", "Nb", "Nb", "Ta", "K", "K", "K", "K"], "cell": [[5.524, 0.0, 0.0], [0.0, 5.524, 0.0], [0.000159, 0.0, 8.055068]], "positions": [[1.381514, 1.382633, 8.055112], [4.141329, 1.381298, -6.7e-05], [1.382831, 4.142702, 8.055135], [4.142646, 4.141367, -4.4e-05], [-2.8e-05, -3.6e-05, 2.007896], [2.762108, 2.761964, 2.019638], [1.379409, 1.380702, 4.027467], [4.143434, 1.379367, 4.027578], [1.380726, 4.144633, 4.02749], [4.144751, 4.143298, 4.027601], [5.524188, 3.6e-05, 6.047172], [2.762051, 2.762036, 6.03543], [0.0, -0.0, 0.0], [2.762, 2.762, 0.0], [8e-05, -0.0, 4.027534], [2.76208, 2.762, 4.027534], [2.762051, -1.1e-05, 2.01378], [2.8e-05, 2.761989, 2.013754], [2.762108, 1.1e-05, 6.041288], [0.000131, 2.762011, 6.041314]]}}, {"material": "K₀.₅Na₀.₅NbO₃", "is_an_ordered_model_of_an_alloy": true, "strains_along_the_cell_vectors_in_the_plane_percent": [-0.86, -0.86], "principal_strains_in_the_plane_percent": [-0.86, -0.86], "strain_along_the_growth_percent": 1.18, "mean_bonds_A": {"Nb–O": 1.977}, "mean_B_O_B_angles_degrees": {"in the plane": 167.0, "across the plane": 170.6}, "electronic_permittivity_r2scan": 5.58, "share_of_exact_exchange": 0.179, "orbitals_of_the_edges_r2scan": {"valence": {"O 2p": 0.998}, "conduction": {"O 2p": 0.012, "Nb 4d": 0.988}}, "gap_eV": {"r²SCAN": 2.1, "HSE06": 2.992, "dielectric-dependent hybrid": 3.136, "that hybrid with spin–orbit coupling": 3.11}, "structure_before_relaxing_A": {"symbols": ["O", "O", "O", "O", "O", "O", "O", "O", "O", "O", "O", "O", "Nb", "Nb", "Nb", "Nb", "K", "Na", "K", "Na"], "cell": [[5.524, 0.0, 0.0], [0.0, 5.524, 0.0], [0.0, 0.0, 7.921012]], "positions": [[1.2429, 1.5191, -0.198025], [4.0049, 1.2429, 0.198025], [1.5191, 4.2811, -0.198025], [4.2811, 4.0049, 0.198025], [0.2762, 0.0, 1.980253], [2.4858, 2.762, 1.980253], [1.2429, 1.5191, 4.158531], [4.0049, 1.2429, 3.762481], [1.5191, 4.2811, 4.158531], [4.2811, 4.0049, 3.762481], [-0.2762, 0.0, 5.940759], [3.0382, 2.762, 5.940759], [0.0, 0.0, 0.0], [2.762, 2.762, 0.0], [0.0, 0.0, 3.960506], [2.762, 2.762, 3.960506], [2.762, 0.0, 1.980253], [0.0, 2.762, 1.980253], [2.762, 0.0, 5.940759], [0.0, 2.762, 5.940759]]}, "structure_after_relaxing_A": {"symbols": ["O", "O", "O", "O", "O", "O", "O", "O", "O", "O", "O", "O", "Nb", "Nb", "Nb", "Nb", "K", "Na", "K", "Na"], "cell": [[5.524, 0.0, 0.0], [0.0, 5.524, 0.0], [0.0, 0.0, 7.97265]], "positions": [[1.229805, 1.532204, 7.80668], [4.019545, 1.257554, 0.00034], [1.504455, 4.266446, 7.972309], [4.294195, 3.991796, 0.165969], [0.086531, 0.139496, 1.993162], [2.622087, 2.675899, 1.993162], [1.229805, 1.532204, 4.152294], [4.019545, 1.257554, 3.985984], [1.504455, 4.266446, 3.986665], [4.294195, 3.991796, 3.820356], [5.437469, -0.139496, 5.979487], [2.901913, 2.848101, 5.979487], [-0.0, 0.0, 0.0], [2.762, 2.762, 0.0], [-0.0, 0.0, 3.986325], [2.762, 2.762, 3.986325], [2.787848, -0.02588, 1.993162], [0.032232, 2.729643, 1.993162], [2.736152, 0.02588, 5.979487], [-0.032232, 2.794357, 5.979487]]}}], "superlattice": {"thicknesses_A": {"K₀.₅Na₀.₅NbO₃": 21.9, "KTa₀.₅Nb₀.₅O₃": 26.2}, "atoms_held": [1, 3, 6, 8, 11, 14, 17, 20, 23, 26, 29, 31, 34, 36, 39, 42, 45, 48, 51, 53, 56, 59, 63, 66, 70, 73, 76, 79, 82, 85, 89, 92, 95, 98, 102, 105, 108, 111, 115, 118], "structure_before_relaxing_A": {"symbols": ["O", "O", "O", "O", "O", "O", "O", "O", "O", "O", "O", "O", "O", "O", "O", "O", "O", "O", "O", "O", "O", "O", "O", "O", "O", "O", "O", "O", "O", "O", "O", "O", "O", "Nb", "Nb", "Nb", "Nb", "Nb", "Nb", "Nb", "Nb", "Nb", "Nb", "Nb", "K", "K", "K", "Na", "Na", "Na", "K", "K", "Na", "Na", "Na", "O", "O", "O", "O", "O", "O", "O", "O", "O", "O", "O", "O", "O", "O", "O", "O", "O", "O", "O", "O", "O", "O", "O", "O", "O", "O", "O", "O", "O", "O", "O", "O", "O", "O", "O", "O", "O", "O", "O", "Ta", "Ta", "Ta", "Nb", "Nb", "Nb", "Nb", "Nb", "Nb", "Nb", "Ta", "Ta", "Ta", "K", "K", "K", "K", "K", "K", "K", "K", "K", "K", "K", "K", "K"], "cell": [[5.524, 0.0, 0.0], [0.0, 5.524, 0.0], [0.000517, 0.0, 48.103758]], "positions": [[1.230322, 1.532204, 47.937789], [1.229805, 1.532204, 7.80668], [1.229805, 1.532204, 15.77933], [4.019545, 1.257554, 7.97299], [4.019545, 1.257554, 15.94564], [1.504972, 4.266446, 48.103418], [1.504455, 4.266446, 7.972309], [1.504455, 4.266446, 15.944959], [4.294195, 3.991796, 8.138619], [4.294195, 3.991796, 16.111269], [0.086531, 0.139496, 1.993162], [0.086531, 0.139496, 9.965812], [0.086531, 0.139496, 17.938462], [2.622087, 2.675899, 1.993162], [2.622087, 2.675899, 9.965812], [2.622087, 2.675899, 17.938462], [1.229805, 1.532204, 4.152294], [1.229805, 1.532204, 12.124944], [1.229805, 1.532204, 20.097594], [4.019545, 1.257554, 3.985984], [4.019545, 1.257554, 11.958634], [4.019545, 1.257554, 19.931284], [1.504455, 4.266446, 3.986665], [1.504455, 4.266446, 11.959315], [1.504455, 4.266446, 19.931965], [4.294195, 3.991796, 3.820356], [4.294195, 3.991796, 11.793006], [4.294195, 3.991796, 19.765656], [5.437469, 5.384504, 5.979487], [5.437469, 5.384504, 13.952137], [2.901913, 2.848101, 5.979487], [2.901913, 2.848101, 13.952137], [2.901913, 2.848101, 21.924787], [0.0, 0.0, 0.0], [5.524, 0.0, 7.97265], [5.524, 0.0, 15.9453], [2.762, 2.762, 7.97265], [2.762, 2.762, 15.9453], [5.524, 0.0, 3.986325], [5.524, 0.0, 11.958975], [5.524, 0.0, 19.931625], [2.762, 2.762, 3.986325], [2.762, 2.762, 11.958975], [2.762, 2.762, 19.931625], [2.787848, 5.49812, 1.993162], [2.787848, 5.49812, 9.965812], [2.787848, 5.49812, 17.938462], [0.032232, 2.729643, 1.993162], [0.032232, 2.729643, 9.965812], [0.032232, 2.729643, 17.938462], [2.736152, 0.02588, 5.979487], [2.736152, 0.02588, 13.952137], [5.491768, 2.794357, 5.979487], [5.491768, 2.794357, 13.952137], [5.491768, 2.794357, 21.924787], [1.381394, 1.382633, 23.938598], [1.381553, 1.382633, 31.993666], [1.381712, 1.382633, 40.048734], [4.141368, 1.381298, 23.938488], [4.141527, 1.381298, 31.993556], [4.141686, 1.381298, 40.048624], [4.141845, 1.381298, 48.103692], [1.382711, 4.142702, 23.938622], [1.38287, 4.142702, 31.99369], [1.383029, 4.142702, 40.048757], [4.142685, 4.141367, 23.93851], [4.142844, 4.141367, 31.993578], [4.143003, 4.141367, 40.048646], [4.143162, 4.141367, 48.103714], [5.524011, 5.523964, 25.94645], [5.52417, 5.523964, 34.001518], [5.524329, 5.523964, 42.056586], [2.762147, 2.761964, 25.958193], [2.762306, 2.761964, 34.01326], [2.762465, 2.761964, 42.068328], [1.379448, 1.380702, 27.966021], [1.379607, 1.380702, 36.021089], [1.379766, 1.380702, 44.076158], [4.143473, 1.379367, 27.966132], [4.143632, 1.379367, 36.021201], [4.143791, 1.379367, 44.076268], [1.380765, 4.144633, 27.966044], [1.380924, 4.144633, 36.021112], [1.381083, 4.144633, 44.07618], [4.14479, 4.143298, 27.966156], [4.144949, 4.143298, 36.021224], [4.145108, 4.143298, 44.076292], [5.524068, 3.6e-05, 21.930658], [5.524227, 3.6e-05, 29.985726], [5.524386, 3.6e-05, 38.040795], [0.000545, 3.6e-05, 46.095862], [2.76209, 2.762036, 29.973984], [2.762249, 2.762036, 38.029052], [2.762408, 2.762036, 46.08412], [5.524039, 0.0, 23.938555], [5.524198, 0.0, 31.993622], [5.524357, 0.0, 40.04869], [2.762039, 2.762, 23.938555], [2.762198, 2.762, 31.993622], [2.762357, 2.762, 40.04869], [2.762, 2.762, -0.0], [5.524119, 0.0, 27.966088], [5.524278, 0.0, 36.021156], [5.524437, 0.0, 44.076224], [2.762119, 2.762, 27.966088], [2.762278, 2.762, 36.021156], [2.762437, 2.762, 44.076224], [2.76209, 5.523989, 25.952334], [2.762249, 5.523989, 34.007402], [2.762408, 5.523989, 42.06247], [5.524067, 2.761989, 25.952308], [5.524226, 2.761989, 34.007376], [5.524385, 2.761989, 42.062444], [2.761988, 1.1e-05, 21.924774], [2.762147, 1.1e-05, 29.979842], [2.762306, 1.1e-05, 38.03491], [2.762465, 1.1e-05, 46.089978], [5.52417, 2.762011, 29.979869], [5.524329, 2.762011, 38.034936], [5.524488, 2.762011, 46.090004]]}, "structure_after_relaxing_A": {"symbols": ["O", "O", "O", "O", "O", "O", "O", "O", "O", "O", "O", "O", "O", "O", "O", "O", "O", "O", "O", "O", "O", "O", "O", "O", "O", "O", "O", "O", "O", "O", "O", "O", "O", "Nb", "Nb", "Nb", "Nb", "Nb", "Nb", "Nb", "Nb", "Nb", "Nb", "Nb", "K", "K", "K", "Na", "Na", "Na", "K", "K", "Na", "Na", "Na", "O", "O", "O", "O", "O", "O", "O", "O", "O", "O", "O", "O", "O", "O", "O", "O", "O", "O", "O", "O", "O", "O", "O", "O", "O", "O", "O", "O", "O", "O", "O", "O", "O", "O", "O", "O", "O", "O", "O", "Ta", "Ta", "Ta", "Nb", "Nb", "Nb", "Nb", "Nb", "Nb", "Nb", "Ta", "Ta", "Ta", "K", "K", "K", "K", "K", "K", "K", "K", "K", "K", "K", "K", "K"], "cell": [[5.524, 0.0, 0.0], [0.0, 5.524, 0.0], [0.000517, 0.0, 48.103758]], "positions": [[1.450388, 1.335202, 48.053047], [1.229805, 1.532204, 7.80668], [1.253795, 1.529319, 15.800595], [4.019545, 1.257554, 7.97299], [4.051963, 1.262937, 15.949045], [1.332155, 4.10072, 48.122619], [1.504455, 4.266446, 7.972309], [1.554217, 4.296849, 15.936549], [4.294195, 3.991796, 8.138619], [4.342395, 3.961965, 16.098085], [0.049327, 0.07595, 1.991806], [0.086531, 0.139496, 9.965812], [0.072979, 0.119141, 17.947414], [2.719047, 2.727478, 1.996587], [2.622087, 2.675899, 9.965812], [2.673855, 2.708688, 17.93951], [1.239809, 1.540687, 4.10242], [1.229805, 1.532204, 12.124944], [1.172186, 1.602837, 20.032331], [4.031749, 1.234326, 3.985289], [4.019545, 1.257554, 11.958634], [4.001076, 1.271878, 19.933396], [1.571474, 4.307006, 3.990607], [1.504455, 4.266446, 11.959315], [1.549355, 4.333088, 19.945597], [4.366573, 3.930761, 3.869578], [4.294195, 3.991796, 11.793006], [4.304434, 4.000887, 19.84687], [5.453375, 5.400193, 5.981166], [5.437469, 5.384504, 13.952137], [2.906031, 2.837221, 5.979259], [2.901913, 2.848101, 13.952137], [2.822175, 2.797664, 21.935779], [-0.015799, -0.057441, -0.003536], [5.524, 0.0, 7.97265], [5.456079, -0.041416, 15.952575], [2.762, 2.762, 7.97265], [2.686606, 2.752993, 15.941318], [5.440638, -0.041579, 3.98136], [5.524, 0.0, 11.958975], [5.526629, -0.087524, 19.936583], [2.678619, 2.764482, 3.993249], [2.762, 2.762, 11.958975], [2.71973, 2.679278, 19.941834], [2.748376, 5.50746, 1.971934], [2.787848, 5.49812, 9.965812], [2.776643, 5.48707, 17.938227], [-0.070521, 2.655755, 2.006213], [0.032232, 2.729643, 9.965812], [-0.084545, 2.629004, 17.957067], [2.720698, 0.031144, 5.989194], [2.736152, 0.02588, 13.952137], [5.433247, 2.757711, 5.979811], [5.491768, 2.794357, 13.952137], [5.456214, 2.674775, 21.928796], [1.425757, 1.345579, 23.90305], [1.381553, 1.382633, 31.993666], [1.38332, 1.38169, 40.045732], [4.217911, 1.459561, 23.907406], [4.141527, 1.381298, 31.993556], [4.143864, 1.382719, 40.048166], [4.25251, 1.500321, 48.141022], [1.330924, 4.095191, 23.908088], [1.38287, 4.142702, 31.99369], [1.383133, 4.142065, 40.047009], [4.084677, 4.207218, 23.969457], [4.142844, 4.141367, 31.993578], [4.142659, 4.142433, 40.048876], [4.076504, 4.23169, 48.132183], [5.53555, 5.535464, 25.941884], [5.52417, 5.523964, 34.001518], [5.529107, 5.525743, 42.0536], [2.755194, 2.751623, 25.956019], [2.762306, 2.761964, 34.01326], [2.760399, 2.760786, 42.065869], [1.376704, 1.382978, 27.972117], [1.379607, 1.380702, 36.021089], [1.377658, 1.386061, 44.080717], [4.140974, 1.375395, 27.963385], [4.143632, 1.379367, 36.021201], [4.144884, 1.37887, 44.071021], [1.384348, 4.14765, 27.962363], [1.380924, 4.144633, 36.021112], [1.389939, 4.151706, 44.077596], [4.148664, 4.140029, 27.957446], [4.144949, 4.143298, 36.021224], [4.150129, 4.141209, 44.062281], [5.492607, -0.022045, 21.935396], [5.522993, -0.001875, 29.984443], [5.524386, 3.6e-05, 38.040795], [-0.013407, -0.00318, 46.089616], [2.764128, 2.763633, 29.973011], [2.762249, 2.762036, 38.029052], [2.781933, 2.773827, 46.080785], [5.51318, -0.024871, 23.935903], [5.524198, 0.0, 31.993622], [5.524487, -0.001438, 40.046587], [2.756467, 2.741934, 23.929711], [2.762198, 2.762, 31.993622], [2.762025, 2.760352, 40.048155], [2.749211, 2.699411, -0.001221], [5.524116, -0.000453, 27.965791], [5.524278, 0.0, 36.021156], [5.522032, -0.009996, 44.070938], [2.761156, 2.760229, 27.962414], [2.762278, 2.762, 36.021156], [2.76225, 2.752847, 44.074126], [2.759033, 5.520065, 25.952552], [2.762249, 5.523989, 34.007402], [2.762743, 5.521617, 42.059498], [5.522513, 2.758928, 25.946917], [5.524226, 2.761989, 34.007376], [5.524981, 2.759362, 42.059825], [2.758623, -0.014093, 21.958361], [2.762245, -0.000516, 29.979066], [2.762306, 1.1e-05, 38.03491], [2.758213, -0.016107, 46.081272], [5.524105, 2.761763, 29.978767], [5.524329, 2.762011, 38.034936], [5.527578, 2.748053, 46.087884]]}}, "run_times": ["r²SCAN relaxation of a strained layer in the DFT code, 4 runs (20 atoms): 36 to 69 s each on 16 vCPUs (AMD EPYC, Intel Xeon).", "r²SCAN bands and permittivity of a strained layer in the DFT code (20 atoms): 442 s on 16 vCPUs (AMD EPYC).", "r²SCAN, HSE06, dielectric-dependent hybrid and spin–orbit levels of a strained layer in the DFT code, 2 runs (20 atoms): 89 to 186 s each on 16 vCPUs (AMD EPYC).", "r²SCAN bands and permittivity of a strained layer in the DFT code (20 atoms): 180 s on 16 vCPUs (Intel Xeon).", "r²SCAN relaxation of the superlattice (120 atoms): 340 s on 16 vCPUs (Intel Xeon)."]}